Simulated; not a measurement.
{"series": "A free film of tetragonal (P4₂/nmc) ZrO2 with (101) faces, 5 layers of cations thick, at its crystal's own lattice, with n × (O replaced by NH) on each face of the cell", "what_changes": "the number n", "about": "These values are gathered from the members' own records, and the series may have further members that aren't given here. A pair of members is compared in the methods that have both. The methods disagree on it if two put it in opposite orders, each by more than any stated margin, and it's otherwise too close to tell if one is within that margin. Signs are counted likewise. A percentage is null where the mean size is within the margin. Agreement between methods doesn't show that they're right.", "quantities": [{"quantity": "the mean surface energy of its two faces, against free NH3 and H2O at 0 K, in J/m²", "methods_and_checks": ["Single points, in VASP unless another code is named, on r²SCAN+rVV10 structures that the learned potential PET-MAD searched, at 0 K with static nuclei. One-shot HSE06 is HSE06's energy and levels on r²SCAN+rVV10's orbitals, without self-consistency. It hasn't been checked against measurements. A search with twice the effort, from another seed, found a lower form, by over 0.02 J/m², in 3 of 34 films with an ending or moved ions that keep their phase. The largest gain was 0.09 J/m², or 8% of their mean surface energy. The records give the forms so found, but a film with no such start may have missed as much."], "members": [{"member": "n = 2", "r²SCAN+rVV10": 2.182, "r²SCAN": 1.981, "PBEsol": 1.872, "LDA": 2.096, "one-shot HSE06": 1.848}, {"member": "n = 4", "r²SCAN+rVV10": 2.997, "r²SCAN": 2.791, "PBEsol": 2.549, "LDA": 2.835, "one-shot HSE06": 2.567}], "agreement": {"margin": 0.02, "all methods": {"on_each_member's_sign": {"agree": 2, "disagree": 0}, "on_each_pair's_order": {"agree": 1, "disagree": 0}}, "r²SCAN against r²SCAN+rVV10": {"on_each_member's_sign": {"agree": 2, "disagree": 0}, "on_each_pair's_order": {"agree": 1, "disagree": 0}, "mean_difference": -0.203, "mean_absolute_difference_as_percent_of_the_mean_size": 7.9, "mean_absolute_difference_in_changes_between_members_as_percent_of_their_mean_size": 0.6}, "PBEsol against r²SCAN+rVV10": {"on_each_member's_sign": {"agree": 2, "disagree": 0}, "on_each_pair's_order": {"agree": 1, "disagree": 0}, "mean_difference": -0.379, "mean_absolute_difference_as_percent_of_the_mean_size": 14.6, "mean_absolute_difference_in_changes_between_members_as_percent_of_their_mean_size": 16.9}, "LDA against r²SCAN+rVV10": {"on_each_member's_sign": {"agree": 2, "disagree": 0}, "on_each_pair's_order": {"agree": 1, "disagree": 0}, "mean_difference": -0.124, "mean_absolute_difference_as_percent_of_the_mean_size": 4.8, "mean_absolute_difference_in_changes_between_members_as_percent_of_their_mean_size": 9.3}, "one-shot HSE06 against r²SCAN+rVV10": {"on_each_member's_sign": {"agree": 2, "disagree": 0}, "on_each_pair's_order": {"agree": 1, "disagree": 0}, "mean_difference": -0.382, "mean_absolute_difference_as_percent_of_the_mean_size": 14.8, "mean_absolute_difference_in_changes_between_members_as_percent_of_their_mean_size": 11.8}}}, {"quantity": "the film's energy over the compound's usual crystal, against free NH3 and H2O at 0 K, in meV per cation", "methods_and_checks": ["Single points, in VASP unless another code is named, on r²SCAN+rVV10 structures that the learned potential PET-MAD searched, at 0 K with static nuclei. One-shot HSE06 is HSE06's energy and levels on r²SCAN+rVV10's orbitals, without self-consistency. It hasn't been checked against measurements. A search with twice the effort, from another seed, found a lower form, by over 0.02 J/m², in 3 of 34 films with an ending or moved ions that keep their phase. The largest gain was 0.09 J/m², or 8% of their mean surface energy. The records give the forms so found, but a film with no such start may have missed as much."], "members": [{"member": "n = 2", "r²SCAN+rVV10": 680.0, "r²SCAN": 641.9, "PBEsol": 610.1, "LDA": 649.5, "one-shot HSE06": 621.2}, {"member": "n = 4", "r²SCAN+rVV10": 911.5, "r²SCAN": 872.0, "PBEsol": 802.0, "LDA": 859.2, "one-shot HSE06": 825.3}], "agreement": {"margin": 3.0, "all methods": {"on_each_member's_sign": {"agree": 2, "disagree": 0}, "on_each_pair's_order": {"agree": 1, "disagree": 0}}, "r²SCAN against r²SCAN+rVV10": {"on_each_member's_sign": {"agree": 2, "disagree": 0}, "on_each_pair's_order": {"agree": 1, "disagree": 0}, "mean_difference": -38.8, "mean_absolute_difference_as_percent_of_the_mean_size": 4.9, "mean_absolute_difference_in_changes_between_members_as_percent_of_their_mean_size": 0.6}, "PBEsol against r²SCAN+rVV10": {"on_each_member's_sign": {"agree": 2, "disagree": 0}, "on_each_pair's_order": {"agree": 1, "disagree": 0}, "mean_difference": -89.7, "mean_absolute_difference_as_percent_of_the_mean_size": 11.3, "mean_absolute_difference_in_changes_between_members_as_percent_of_their_mean_size": 17.1}, "LDA against r²SCAN+rVV10": {"on_each_member's_sign": {"agree": 2, "disagree": 0}, "on_each_pair's_order": {"agree": 1, "disagree": 0}, "mean_difference": -41.4, "mean_absolute_difference_as_percent_of_the_mean_size": 5.2, "mean_absolute_difference_in_changes_between_members_as_percent_of_their_mean_size": 9.4}, "one-shot HSE06 against r²SCAN+rVV10": {"on_each_member's_sign": {"agree": 2, "disagree": 0}, "on_each_pair's_order": {"agree": 1, "disagree": 0}, "mean_difference": -72.5, "mean_absolute_difference_as_percent_of_the_mean_size": 9.1, "mean_absolute_difference_in_changes_between_members_as_percent_of_their_mean_size": 11.8}}}, {"quantity": "the film's gap, in eV", "methods_and_checks": ["Single points, in VASP unless another code is named, on r²SCAN+rVV10 structures that the learned potential PET-MAD searched, at 0 K with static nuclei. One-shot HSE06 is HSE06's energy and levels on r²SCAN+rVV10's orbitals, without self-consistency. The crystals' ionisation energies in HSE06, one-shot or self-consistent, against 9 from photoemission on oxides and GaN: 7% off on average (our mark is 10%), and 3 are too large in size; the changes between them are 71% off (mark 50%), and 24 of 27 go the right way. This missed our marks. A search with twice the effort, from another seed, found a lower form, by over 0.02 J/m², in 3 of 34 films with an ending or moved ions that keep their phase. The largest gain was 0.09 J/m², or 8% of their mean surface energy. The records give the forms so found, but a film with no such start may have missed as much. With hydrogen on the faces, the levels depend on which of several nearly tied arrangements is lowest. In 33 of our first 94 watered films with several forms, those within 0.1 eV of each other differed by over 0.5 eV in the vacuum's step, and by up to 1.9 eV, or 30% of an ionisation energy. One-shot gaps are wider than self-consistent ones by 10% in TiO2, 32% in CeO2, and within 5% of them in our other compounds that had both."], "members": [{"member": "n = 2", "r²SCAN+rVV10": 3.49, "one-shot HSE06": 4.55}, {"member": "n = 4", "r²SCAN+rVV10": 3.98, "one-shot HSE06": 5.01}], "agreement": {"margin": 0.05, "one-shot HSE06 against r²SCAN+rVV10": {"on_each_member's_sign": {"agree": 2, "disagree": 0}, "on_each_pair's_order": {"agree": 1, "disagree": 0}, "mean_difference": 1.04, "mean_absolute_difference_as_percent_of_the_mean_size": 28.0, "mean_absolute_difference_in_changes_between_members_as_percent_of_their_mean_size": 6.1}}}, {"quantity": "the crystal's ionisation energy through the film's faces, as their mean, in eV", "methods_and_checks": ["Single points, in VASP unless another code is named, on r²SCAN+rVV10 structures that the learned potential PET-MAD searched, at 0 K with static nuclei. One-shot HSE06 is HSE06's energy and levels on r²SCAN+rVV10's orbitals, without self-consistency. The crystals' ionisation energies in HSE06, one-shot or self-consistent, against 9 from photoemission on oxides and GaN: 7% off on average (our mark is 10%), and 3 are too large in size; the changes between them are 71% off (mark 50%), and 24 of 27 go the right way. This missed our marks. A search with twice the effort, from another seed, found a lower form, by over 0.02 J/m², in 3 of 34 films with an ending or moved ions that keep their phase. The largest gain was 0.09 J/m², or 8% of their mean surface energy. The records give the forms so found, but a film with no such start may have missed as much. With hydrogen on the faces, the levels depend on which of several nearly tied arrangements is lowest. In 33 of our first 94 watered films with several forms, those within 0.1 eV of each other differed by over 0.5 eV in the vacuum's step, and by up to 1.9 eV, or 30% of an ionisation energy. One-shot gaps are wider than self-consistent ones by 10% in TiO2, 32% in CeO2, and within 5% of them in our other compounds that had both."], "members": [{"member": "n = 2", "r²SCAN+rVV10": 6.68, "one-shot HSE06": 7.4}, {"member": "n = 4", "r²SCAN+rVV10": 5.96, "one-shot HSE06": 6.67}], "agreement": {"margin": 0.05, "one-shot HSE06 against r²SCAN+rVV10": {"on_each_member's_sign": {"agree": 2, "disagree": 0}, "on_each_pair's_order": {"agree": 1, "disagree": 0}, "mean_difference": 0.715, "mean_absolute_difference_as_percent_of_the_mean_size": 11.3, "mean_absolute_difference_in_changes_between_members_as_percent_of_their_mean_size": 1.4}}}, {"quantity": "the energy of the change from the bare film, against free NH3 and H2O at 0 K, in eV for each (O replaced by NH)", "methods_and_checks": ["Single points, in VASP unless another code is named, on r²SCAN+rVV10 structures that the learned potential PET-MAD searched, at 0 K with static nuclei. One-shot HSE06 is HSE06's energy and levels on r²SCAN+rVV10's orbitals, without self-consistency. It hasn't been checked against measurements. A search with twice the effort, from another seed, found a lower form, by over 0.02 J/m², in 3 of 34 films with an ending or moved ions that keep their phase. The largest gain was 0.09 J/m², or 8% of their mean surface energy. The records give the forms so found, but a film with no such start may have missed as much."], "members": [{"member": "n = 2", "r²SCAN+rVV10": 1.022, "r²SCAN": 1.053, "PBEsol": 0.967, "LDA": 0.972, "one-shot HSE06": 0.977}, {"member": "n = 4", "r²SCAN+rVV10": 1.09, "r²SCAN": 1.102, "PBEsol": 0.963, "LDA": 1.01, "one-shot HSE06": 0.999}], "agreement": {"margin": 0.03, "all methods": {"on_each_member's_sign": {"agree": 2, "disagree": 0}, "on_each_pair's_order": {"agree": 0, "disagree": 0, "too_close_to_tell": 1}}, "r²SCAN against r²SCAN+rVV10": {"on_each_member's_sign": {"agree": 2, "disagree": 0}, "on_each_pair's_order": {"agree": 1, "disagree": 0}, "mean_difference": 0.0215, "mean_absolute_difference_as_percent_of_the_mean_size": 2.0, "mean_absolute_difference_in_changes_between_members_as_percent_of_their_mean_size": 27.9}, "PBEsol against r²SCAN+rVV10": {"on_each_member's_sign": {"agree": 2, "disagree": 0}, "on_each_pair's_order": {"agree": 0, "disagree": 0, "too_close_to_tell": 1}, "mean_difference": -0.091, "mean_absolute_difference_as_percent_of_the_mean_size": 8.6, "mean_absolute_difference_in_changes_between_members_as_percent_of_their_mean_size": 105.9}, "LDA against r²SCAN+rVV10": {"on_each_member's_sign": {"agree": 2, "disagree": 0}, "on_each_pair's_order": {"agree": 1, "disagree": 0}, "mean_difference": -0.065, "mean_absolute_difference_as_percent_of_the_mean_size": 6.2, "mean_absolute_difference_in_changes_between_members_as_percent_of_their_mean_size": 44.1}, "one-shot HSE06 against r²SCAN+rVV10": {"on_each_member's_sign": {"agree": 2, "disagree": 0}, "on_each_pair's_order": {"agree": 0, "disagree": 0, "too_close_to_tell": 1}, "mean_difference": -0.068, "mean_absolute_difference_as_percent_of_the_mean_size": 6.4, "mean_absolute_difference_in_changes_between_members_as_percent_of_their_mean_size": 67.6}}}, {"quantity": "the mean surface stress, in N/m", "methods_and_checks": ["Single points, in VASP unless another code is named, on r²SCAN+rVV10 structures that the learned potential PET-MAD searched, at 0 K with static nuclei. One-shot HSE06 is HSE06's energy and levels on r²SCAN+rVV10's orbitals, without self-consistency. It hasn't been checked against measurements. A search with twice the effort, from another seed, found a lower form, by over 0.02 J/m², in 3 of 34 films with an ending or moved ions that keep their phase. The largest gain was 0.09 J/m², or 8% of their mean surface energy. The records give the forms so found, but a film with no such start may have missed as much."], "members": [{"member": "n = 2", "r²SCAN+rVV10": 4.91}, {"member": "n = 4", "r²SCAN+rVV10": 1.96}]}]}